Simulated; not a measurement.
{"formula": "SrZr3N4", "space_group": "P6_3/mmc", "property": "band gap", "method": {"name": "HSE06, without phonons or spin–orbit coupling", "program": "dft", "known_error": "In our tests HSE06 closed several narrow gaps, of up to 0.3 eV, and an optical one of 0.75 eV. A zero can also be false where the real crystal has a lower symmetry."}, "notes": ["The calculation keeps the crystal's symmetry, so it could miss a gap that needs orbitals or charges to order, or atoms to pair."], "values": {"band_gap_eV": 0.0}, "structure": {"cell": {"a": 3.293, "c": 22.457}, "sites": [["Sr", "2c", "1/3", "2/3", 0.25], ["Zr", "2a", 0, 0, 0], ["Zr", "4f", "1/3", "2/3", 0.6184], ["N", "4e", 0, 0, 0.1702], ["N", "4f", "1/3", "2/3", 0.0589]], "relaxed_in": "r²SCAN", "starting_structure": "a calculated one from the Alexandria database"}, "ground_state": {"method": "r²SCAN", "program": "dft", "energy_above_hull_meV_per_atom": 7, "band_gap_eV": 0.0, "magnetic_order": "none"}, "run_times": {"this_property": ["HSE06 single point with band energies (16 atoms, 128 k-points, bands at 5 k-points): 49 s on 16 vCPUs (AMD EPYC)."]}}